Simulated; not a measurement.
{"step": "CHCC* → CCC* + H*", "face": "Mo(111)", "about": "Part of a network of reactions for the thermal atomic layer deposition of Mo on itself. The slab was cut from the crystal at rev-vdW-DF2's lattice (a = 3.149 Å), and is 9.7 Å thick, with its lowest 50% of atoms held. In rev-vdW-DF2 its surface energy is 8% above that of the lowest face that was tried, (110). In rev-vdW-DF2's tests of this slab with Cl, CO and an adatom, a finer k-mesh than the energies' moved an energy of adsorption by up to 0.03 eV (1.5%), a wider cell (where the site was the same) by 0.010 eV (0.6%), and more held layers by 0.06 eV (3.7%), where the percentages are of those energies' mean size.", "method": "Plane-wave PAW DFT in our DFT code. rev-vdW-DF2 made the structures and vibrations, from starts that learned potentials proposed, and r²SCAN+rVV10, optB88-vdW and RPBE are single points on those structures. optB88-vdW is close kin to rev-vdW-DF2, so their agreement shows little, and RPBE has no dispersion, so it binds large fragments too weakly. A star marks what is adsorbed. Each fragment is alone in its cell on a clean face, where a film that grows is crowded and rough. Energies are electronic, with no zero-point energy unless they say so. The slab is Mo84, with its lowest 42 atoms held, in a cell of 1.20 nm² by 25 Å, with a dipole correction. Its k-mesh is 2×2 shifted for structures and 3×3 shifted for energies, which are extrapolated from a Gaussian smearing of 0.2 eV. Each energy had a search for lower electronic states. rev-vdW-DF2's also tested for a magnet, and the other methods have spin only where it found one. Wavenumbers are with the slab held still, so by the reduced mass the stretch of a bond to one of its atoms is too low, by up to about half where that atom is much the lighter. Reactants and products are each at their lowest found, and apart, from runs that aren't among those timed here. Atoms count as bonded within 1.22 times the sum of their covalent radii plus 0.1 Å, and hollows of different stacking aren't told apart.", "search": "The learned potential PET-MAD began 18 scans and 40 guesses with the bonds half made, and refined the lowest, which it also tried at 24 other places. Another learned potential climbed from 32 copies of the lowest tops. DFT tried 2 of the lowest paths, and a lower one may exist. Moves between sites and conformers are taken to be faster than the step. One calculator jumped between all these structures, which is the likely cause of any warning on its trajectory's energy.", "known_errors": ["Against 15 barriers of small molecules on Ru, Rh, Ir and NiAl, derived from measurements (three are those of functionals that match molecular beams, one of them RPBE), the mean absolute error was 0.41 eV (46% of the mean size) in rev-vdW-DF2, 0.50 (55%) in r²SCAN+rVV10, 0.35 (39%) in optB88-vdW and 0.16 (18%) in RPBE. On average rev-vdW-DF2 put the 7 from the gas 0.56 eV (77%) too low, the 5 splittings on the surface 0.29 eV (31%) too low and the 3 recombinations 0.28 eV (22%) too high. In rev-vdW-DF2, 29 differences between them of over 0.2 eV (0.87 on average) were 58% off, and 86% had the right sign. So rev-vdW-DF2 missed our pass mark (0.2 eV and 25%, with differences under 50% off and 85% right in sign). RPBE met it. Trends between faces are barely tested. No measured case had a halogen, a precursor or a large ligand, or was on Mo or a silicide.", "A random 162 steps were searched again on PET-MAD alone, about three times as hard and from another seed. In rev-vdW-DF2 its top was over 0.1 eV lower (about 14% of a typical barrier) in 24, and that much higher in 11. Only 10 of the lower ones were converged saddles that lead to the products, and those were at most 0.5 eV lower.", "As a test of the program alone, VASP made r²SCAN+rVV10 single points on the same structures for 1099 steps of smaller fragments without spin. Its barriers differed from our DFT code's by a mean 0.004 eV (0.6% of their mean size), and by at most 0.03."], "outcome": "The top is a saddle that was converged on DFT's forces, with a negative curvature along its mode. DFT relaxations from its two sides gave the structures before and after it. Those could stop at 0.05 eV/Å, so either may be a shelf and no true minimum.", "top_above_the_reactants_eV": {"rev-vdW-DF2": 1.24, "r²SCAN+rVV10": 1.25, "optB88-vdW": 1.3, "RPBE": 1.38, "range": "0.14 eV, 11% of their mean size (0.06 eV without RPBE)"}, "reaction_energy_eV": {"rev-vdW-DF2": 0.58, "r²SCAN+rVV10": 0.55, "optB88-vdW": 0.56, "RPBE": 0.61, "range": "0.06 eV, 10% of their mean size (0.03 eV without RPBE)", "signs": "agree"}, "rates": {"about": "By transition-state theory, at kT/h over the highest in free energy of the top and the two sides, with no tunnelling, diffusion or count of equivalent paths. Where two fragments meet, a constant is per site, and is to be multiplied by both coverages. The adsorbate's atoms vibrate harmonically on a rigid slab, with imaginary modes and those under 50 cm⁻¹ raised to that, which understates the entropy of what is loosely bound.", "°C": [200, 300, 400], "forward": {"rev-vdW-DF2_zero_point_change_to_the_top_eV": -0.11, "rev-vdW-DF2_prefactor_over_the_top_at_300_°C_per_s": "4.2e+12", "log10_rate_constant_per_s": {"rev-vdW-DF2": [0.6, 2.7, 4.2], "r²SCAN+rVV10": [0.6, 2.7, 4.2], "optB88-vdW": [-0.1, 2.2, 3.7], "RPBE": [-0.8, 1.5, 3.2], "range": [1.4, 1.2, 1.0], "range_without_RPBE": [0.7, 0.5, 0.5]}}, "backward": {"rev-vdW-DF2_zero_point_change_to_the_top_eV": 0.0, "rev-vdW-DF2_prefactor_over_the_top_at_300_°C_per_s": "4.0e+12", "log10_rate_constant_per_s": {"rev-vdW-DF2": [5.7, 6.9, 7.7], "r²SCAN+rVV10": [5.2, 6.5, 7.4], "optB88-vdW": [4.6, 6.0, 7.0], "RPBE": [4.5, 5.9, 6.9], "range": [1.2, 1.0, 0.8], "range_without_RPBE": [1.1, 0.9, 0.7]}}}, "in_rev-vdW-DF2": {"apart": {"CHCC*": "C to 4 Mo (×2); C to 2 Mo", "CCC*": "C to 4 Mo; C to 3 Mo; C to 2 Mo", "H*": "H to 2 Mo"}, "along_the_path": {"before": {"eV_against_the_top_on_the_structures_mesh": -1.23, "parting_C3–H4_Å": 1.09, "bonded": "C to 4 Mo (×2); C to 2 Mo"}, "top": {"eV_against_the_top_on_the_structures_mesh": 0.0, "parting_C3–H4_Å": 1.56, "bonded": "C to 4 Mo; C to 3 Mo (×2); H to 2 Mo"}, "after": {"eV_against_the_top_on_the_structures_mesh": -0.73, "parting_C3–H4_Å": 3.23, "bonded": "C to 4 Mo; C to 3 Mo; C to 2 Mo; H to 2 Mo"}}, "at_the_top": {"bonds_to_the_slab_Å": {"C1–Mo(s)": [2.04, 2.2, 2.24, 2.32], "C2–Mo(s)": [2.18, 2.27, 2.56], "C3–Mo(s)": [1.97, 2.39, 2.41], "H4–Mo(s)": [1.88, 2.11]}, "own_bonds_Å": {"C1–C2": 1.42, "C2–C3": 1.4}, "bader_charge_e": -2.18, "bader_charges_e": {"C1": -0.87, "C2": -0.47, "C3": -0.62, "H4": -0.22}, "work_function_eV": {"clean": 4.27, "with_it": 4.41}, "d_band_centre_of_the_bonded_atoms_when_clean_eV": -0.17, "largest_move_of_a_slab_atom_Å": 0.39, "wavenumbers_cm-1": "815i 256 304 343 398 482 519 664 857 1095 1281 1354", "structure_Å": "C1 0.00 0.00 0.54; C2 1.35 0.36 0.79; C3 2.30 -0.67 0.72; H4 1.41 -1.93 0.99; Mo(s) 1.26 -0.25 -1.39; Mo(s) -1.56 0.34 -0.72; Mo(s) -0.47 -2.10 0.05; Mo(s) 0.37 2.16 0.06; Mo(s) 2.96 1.78 -0.61; Mo(s) 2.13 -2.71 -0.56; Mo(s) 4.15 -0.76 0.03"}}, "run_times": ["a search for a fragment's poses with the learned potential PET-MAD (88 atoms): 378 s on 16 vCPUs (AMD EPYC).", "a search for a step's saddles with the learned potential PET-MAD (88 atoms): 1,630 s on 16 vCPUs (Intel Xeon).", "rev-vdW-DF2 search for a saddle and its ends in our DFT code, with the learned potential PET-MAD choosing the steps (88 atoms): 1,903 s on 16 vCPUs (Intel Xeon).", "rev-vdW-DF2 relaxation of a slab in our DFT code (84 atoms): 71 s on 16 vCPUs (Intel Xeon).", "rev-vdW-DF2 single point on a slab in our DFT code, with a search for lower electronic states, 3 runs (84 to 88 atoms): 55 to 929 s each on 16 vCPUs (AMD EPYC, Intel Xeon).", "r²SCAN+rVV10 single point on a slab in our DFT code, with a search for lower electronic states, 2 runs (84 to 88 atoms): 183 to 457 s each on 16 vCPUs (AMD EPYC, Intel Xeon).", "optB88-vdW single point on a slab in our DFT code, with a search for lower electronic states, 2 runs (84 to 88 atoms): 81 to 144 s each on 16 vCPUs (Intel Xeon).", "RPBE single point on a slab in our DFT code, with a search for lower electronic states, 2 runs (84 to 88 atoms): 168 to 171 s each on 16 vCPUs (Intel Xeon).", "searches for saddles and their ends with a learned potential, and not DFT (88 atoms): 20 s on one shared H100.", "rev-vdW-DF2 force constants of an adsorbate by finite differences in our DFT code (88 atoms): 1,611 s on 16 vCPUs (Intel Xeon)."]}